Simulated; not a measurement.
{"formula": "SrBiGaS4", "space_group": "P2_1/m", "property": "Bader charges", "method": {"name": "r²SCAN+rVV10, with Bader's analysis of the density", "program": "our DFT code", "known_error": "In our tests on over 100 crystals, our DFT code's and VASP's mean charges of an element differed by 0.01 e in the median, and by about 0.3 e at most, in perchlorates, where our DFT code's match a calculation with all the electrons."}, "notes": ["Sites are numbered by element in the order of the structure's list, and are given only where an element's atoms differ by 0.05 e or more.", "A Bader charge is not an oxidation state: in a salt it's usually smaller, and in an alloy it also counts how the atoms share the space.", "Our own script averages the atoms' charges, and gives any maximum of the density on a bond between two like atoms of a non-metal or metalloid to those atoms.", "The values leave out spin–orbit coupling.", "The remaining notes are on the crystal's structure and ground state.", "Without spin–orbit coupling, the gap in r²SCAN+rVV10 of a compound of Pb, Bi or Po can be far wider than the real one, as it is in PbTe and Bi₂Te₃.", "With spin–orbit coupling a gap in r²SCAN+rVV10 is usually too narrow, so it needn't be nearer the real one than the gap without."], "structure": {"cell": {"a": 6.602, "b": 6.72, "c": 8.05, "beta": 107.81}, "sites": [["Sr", "2e", 0.2434, 0.25, 0.4404], ["Bi", "2e", 0.2709, 0.25, 0.9556], ["Ga", "2e", 0.7296, 0.25, 0.8096], ["S", "2e", 0.938, 0.25, 0.6359], ["S", "2e", 0.942, 0.25, 0.0891], ["S", "4f", 0.4993, 0.0079, 0.2433]], "relaxed_in": "r²SCAN+rVV10", "starting_structure": "a calculated one from the Alexandria database"}, "values": {"mean_charges_e": {"Sr": 1.58, "Bi": 1.42, "Ga": 1.29, "S": -1.07}, "charges_of_unlike_sites_e": {"S1": -1.13, "S2": -1.03, "S3": -1.06}, "mean_basin_volumes_Å3": {"Sr": 19.2, "Bi": 22.0, "Ga": 11.4, "S": 29.4}}, "ground_state": {"method": "r²SCAN+rVV10", "program": "our DFT code", "energy_above_hull_meV_per_atom": 80, "magnetic_order": "none"}, "run_times": {"this_property": ["Our DFT code, r²SCAN+rVV10 single point with Bader charges (14 atoms, 120 k-points): 14 s on 16 vCPUs (AMD EPYC)."]}}